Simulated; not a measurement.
{"formula": "Sr3As4", "space_group": "Fdd2", "property": "surface energy and band edges", "of": {"face": "(1 0 1)", "terminations": ["As, with 2 Sr at 0.62 Å beneath it as cut", "Sr, with As at 0.37 Å and As at 2.19 Å beneath it as cut"]}, "method": {"name": "r²SCAN+rVV10 on a slab", "program": "dft"}, "notes": ["The cut isn't flat, but goes round some atoms.", "The cut breaks 16.8 Sr–As (3.16 to 3.30 Å) bonds per nm², for the two new faces together.", "The slab's two sides differ, so its energy and stress are their means, and any pair of numbers is in the order of the terminations.", "The slab is bare and stoichiometric. A learned potential (PET-OMat) chose its cut."], "caution": "Some of these results are doubtful; see the notes after them.", "structure": {"cell": {"a": 14.845, "b": 17.854, "c": 5.975}, "sites": [["Sr", "8a", 0, 0, 0], ["Sr", "16b", 0.002, 0.1672, 0.4745], ["As", "16b", 0.0859, 0.3299, 0.4811], ["As", "16b", 0.0859, 0.4978, 0.001]], "relaxed_in": "r²SCAN+rVV10", "starting_structure": "a measured one from the Crystallography Open Database", "slab": {"atoms": 84, "thickness_A": 16.6, "surface_cell": {"a": 8.0, "b": 17.85, "gamma": 90.0}}}, "values": {"mean_surface_energy_J_per_m2": null, "ionisation_energy_eV": null, "electron_affinity_eV": null}, "ground_state": {"method": "r²SCAN+rVV10", "program": "dft", "energy_above_hull_meV_per_atom": 0, "magnetic_order": "none"}, "notes_on_the_results": {"notes": ["As cut, the slab has an electric field inside, from a polar cut or from charge that passes between its sides, and it wasn't relaxed. Another termination of this face needn't have one. Such a field tilts a slab's levels, and makes its energy depend on its thickness. So its figures are unreliable, and none is given as a value.", "The remaining notes are on the crystal's structure and ground state.", "At its size, the gap in r²SCAN+rVV10 is typically 20 to 40% too narrow, by our tests, and can be under half the real one."], "on_the_method": {"known_error": "None applies, since it gives no value."}}, "run_times": {"this_property": ["The learned potential PET-OMat, first guess at the structure, which DFT may not use (14 atoms): 7 s on 4 vCPUs (AMD EPYC).", "The learned potential PET-OMat, screening and relaxations of candidate slabs, 3 runs (at most 128 atoms): from 33 s (1 face) to 3.4 min (16 faces) on 16 vCPUs, summing to 6.0 min.", "r²SCAN+rVV10 relaxation in a fixed cell, 7 runs (cell with vacuum): from 43 s (28 atoms, 12 k-points, 5 steps) to 5.4 min (84 atoms, 15 k-points, 5 steps) on 16 vCPUs (AMD EPYC), summing to 14 min.", "r²SCAN+rVV10 single point, 13 runs: from 18 s (14 atoms, 104 k-points) to 5.8 min (84 atoms, 28 k-points, cell with vacuum) on 16 vCPUs (AMD EPYC), summing to 31 min.", "r²SCAN+rVV10 single point, 4 runs: from 35 s (14 atoms, 75 k-points) to 58 s (14 atoms, 80 k-points) on 4 vCPUs (AMD EPYC), summing to 3.1 min.", "r²SCAN+rVV10 single point with band energies, 2 runs (42 atoms, cell with vacuum): 2.0 min (15 k-points, bands at 22 k-points) and 2.5 min (20 k-points, bands at 29 k-points) on 16 vCPUs (AMD EPYC).", "r²SCAN+rVV10 single point with band energies, 2 runs (14 atoms, bands at 1 k-point): 26 s (45 k-points) and 34 s (75 k-points) on 4 vCPUs (AMD EPYC).", "HSE06 single point with band energies (14 atoms, 45 k-points, bands at 3 k-points): 1.8 min on 16 vCPUs (AMD EPYC).", "HSE06 single point, 2 runs (28 atoms, 6 k-points, cell with vacuum): 7.6 to 12 min each on 16 vCPUs (AMD EPYC).", "HSE06 single point (56 atoms, 6 k-points, cell with vacuum): 93 min on 32 vCPUs (AMD EPYC).", "Together these used 70 vCPU-hours.", "These runs were for 4 cuts of its faces together."]}}